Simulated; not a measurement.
{"formula": "Cs3YF6", "space_group": "P2_1/c", "property": "electric field gradients and quadrupole couplings", "method": {"name": "r²SCAN", "program": "dft", "known_error": "In our tests on 74 crystals, 83 quadrupole couplings of various elements lay typically 10% from the measured ones, and within 25% four times in five, though small ones can be far off."}, "notes": ["The gradients are for atoms at rest. Vzz is the tensor's principal value of largest size. A coupling is the size of eQVzz/h, for the isotope's tabulated quadrupole moment Q (Stone, IAEA, INDC(NDS)-0833, 2021). A site's number counts its element's sites in the structure's order.", "The remaining notes are on the crystal's structure and ground state.", "The gap of a halide in r²SCAN is typically 25 to 35% too narrow, by our tests."], "caution": "Some of these results are doubtful; see the notes after them.", "values": {"sites": {"Cs1": {"Vzz_1e21_V_per_m2": -3.79, "asymmetry": 0.75, "Vzz_axis": "at 37° to its shortest bond (to F)", "isotope": "133Cs", "quadrupole_coupling_size_MHz": 0.314, "highest_NQR_line_MHz": 0.063}, "Cs2": {"Vzz_1e21_V_per_m2": -4.57, "asymmetry": 0.59, "Vzz_axis": "at 62° to its shortest bond (to F)", "isotope": "133Cs", "quadrupole_coupling_size_MHz": 0.379, "highest_NQR_line_MHz": 0.078}, "Y": {"Vzz_1e21_V_per_m2": 1.39, "asymmetry": 0.2}, "F1": {"Vzz_1e21_V_per_m2": -0.53, "asymmetry": 0.4}, "F2": {"Vzz_1e21_V_per_m2": -0.68, "asymmetry": 0.93}, "F3": {"Vzz_1e21_V_per_m2": 0.67, "asymmetry": 0.24}}}, "structure": {"cell": {"a": 6.886, "b": 7.093, "c": 11.937, "beta": 125.22}, "sites": [["Cs", "2a", 0, 0, 0], ["Cs", "4e", 0.2348, 0.0411, 0.748], ["Y", "2d", 0.5, 0, 0.5], ["F", "4e", 0.2064, 0.1752, 0.4594], ["F", "4e", 0.2683, 0.7537, 0.4366], ["F", "4e", 0.3857, 0.0479, 0.29]], "relaxed_in": "r²SCAN", "starting_structure": "a calculated one from the Open Quantum Materials Database"}, "ground_state": {"method": "r²SCAN", "program": "dft", "energy_above_hull_meV_per_atom": 7, "magnetic_order": "none"}, "notes_on_the_results": {"notes": ["Where the asymmetry is near 1, Vzz's sign and axis say little.", "The remaining notes are on the crystal's structure and ground state.", "The crystal lies 7 meV per atom above another structure of this formula, one built by analogy with a form of Cs₃ErCl₆, in space group C2/c."]}, "run_times": {"this_property": ["r²SCAN single point with electric field gradients (20 atoms, 90 k-points): 6 s on 16 vCPUs (AMD EPYC)."]}}